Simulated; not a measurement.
{"series": "K on Ti's site in different crystals", "what_changes": "the host, in order of its band gap", "about": "These values are gathered from the members' own records, and the series may have further members that aren't given here. A pair of members is compared in the methods that have both. The methods disagree on it if two put it in opposite orders, each by more than any stated margin, and it's otherwise too close to tell if one is within that margin. Signs are counted likewise. A percentage is null where the mean size is within the margin. Agreement between methods doesn't show that they're right.", "quantities": [{"quantity": "the donor level, at which it stops being positive, in eV below the conduction-band bottom", "methods_and_checks": ["Each member is one guest atom in a supercell at one k-point, corrected for the cell's size, and usually by a larger cell in r²SCAN, which in narrow gaps has four. With VASP its structures were searched for in PBEsol and relaxed in r²SCAN, with rVV10 where that is named. The hybrids HSE06 and DD-RSH-CAM, in our DFT code, start mainly from those and from each other's, and r²SCAN's levels are set against HSE06's band edges, so the three aren't independent. Spin–orbit coupling is left out. Where an element has several sites, members may be on different ones. A value that isn't settled is left out, and the members' own records have further doubts. On 104 measured levels r²SCAN was 14% of the gap off on average, which passed our mark. It missed on 3d metals on a site and in Ge. On 105 measured levels HSE06 was 13% of the gap off on average, which passed our mark. It missed on 3d metals on a site, on interstitials and in Ge. On 98 measured levels DD-RSH-CAM was 16% of the gap off on average, which passed our mark. It missed on 3d metals on a site, on interstitials, in Ge, on single acceptors, on interstitial hydrogen and on 3d metals. The tests of the method as it's run here weren't blind: the calculation, and our rules for which values count, were refined after results on those cases had been seen, though nothing was fitted to them. In earlier blind tests against measurement, all three passed our mark on hydrogen and missed it on single donors, and r²SCAN passed it on 3d metals and missed it on single acceptors. A level in the gap is never negative, so the tally of signs says nothing here."], "members": [{"member": "PbTiO3 (P4mm)", "note": "None is counted, though there may be one, in r²SCAN. It isn't settled in HSE06 and DD-RSH-CAM."}, {"member": "TiO2 (P4_2/mnm)", "note": "It is (+1/−1) in each method. It was also given starting structures that our other runs suggested, which other members may have lacked.", "r²SCAN": 2.83, "HSE06": 2.77, "DD-RSH-CAM": 3.09}, {"member": "BaTiO3 (P4mm)", "note": "It is (+1/−3) in r²SCAN and DD-RSH-CAM. It isn't settled in HSE06. The host is probably unstable at 0 K.", "r²SCAN": 2.43, "DD-RSH-CAM": 2.78}, {"member": "SrTiO3 (Pm-3m)", "note": "None is counted, though there may be one, in r²SCAN. It isn't settled in HSE06 and DD-RSH-CAM. The host is probably unstable at 0 K."}, {"member": "BaTiO3 (R3m)", "note": "It is (+1/−1) in r²SCAN. It isn't settled in HSE06 and DD-RSH-CAM.", "r²SCAN": 2.98}], "agreement": {"margin": 0.05, "all methods": {"on_each_member's_sign": {"agree": 2, "disagree": 0}, "on_each_pair's_order": {"agree": 1, "disagree": 0}}, "DD-RSH-CAM against r²SCAN": {"on_each_member's_sign": {"agree": 2, "disagree": 0}, "on_each_pair's_order": {"agree": 1, "disagree": 0}, "mean_difference": 0.305, "mean_absolute_difference_as_percent_of_the_mean_size": 11.6, "mean_absolute_difference_in_changes_between_members_as_percent_of_their_mean_size": 22.5}}}, {"quantity": "the acceptor level, at which it turns negative, in eV above the valence-band top", "methods_and_checks": ["Each member is one guest atom in a supercell at one k-point, corrected for the cell's size, and usually by a larger cell in r²SCAN, which in narrow gaps has four. With VASP its structures were searched for in PBEsol and relaxed in r²SCAN, with rVV10 where that is named. The hybrids HSE06 and DD-RSH-CAM, in our DFT code, start mainly from those and from each other's, and r²SCAN's levels are set against HSE06's band edges, so the three aren't independent. Spin–orbit coupling is left out. Where an element has several sites, members may be on different ones. A value that isn't settled is left out, and the members' own records have further doubts. On 104 measured levels r²SCAN was 14% of the gap off on average, which passed our mark. It missed on 3d metals on a site and in Ge. On 105 measured levels HSE06 was 13% of the gap off on average, which passed our mark. It missed on 3d metals on a site, on interstitials and in Ge. On 98 measured levels DD-RSH-CAM was 16% of the gap off on average, which passed our mark. It missed on 3d metals on a site, on interstitials, in Ge, on single acceptors, on interstitial hydrogen and on 3d metals. The tests of the method as it's run here weren't blind: the calculation, and our rules for which values count, were refined after results on those cases had been seen, though nothing was fitted to them. In earlier blind tests against measurement, all three passed our mark on hydrogen and missed it on single donors, and r²SCAN passed it on 3d metals and missed it on single acceptors. A level in the gap is never negative, so the tally of signs says nothing here."], "members": [{"member": "PbTiO3 (P4mm)", "note": "None is counted, though there may be one, in r²SCAN. It isn't settled in HSE06 and DD-RSH-CAM."}, {"member": "TiO2 (P4_2/mnm)", "note": "It is (+1/−1) in each method. It was also given starting structures that our other runs suggested, which other members may have lacked.", "r²SCAN": 0.55, "HSE06": 0.65, "DD-RSH-CAM": 1.02}, {"member": "BaTiO3 (P4mm)", "note": "It is (+1/−3) in r²SCAN and DD-RSH-CAM. It isn't settled in HSE06. The host is probably unstable at 0 K.", "r²SCAN": 0.88, "DD-RSH-CAM": 1.54}, {"member": "SrTiO3 (Pm-3m)", "note": "None is counted, though there may be one, in r²SCAN. It isn't settled in HSE06 and DD-RSH-CAM. The host is probably unstable at 0 K."}, {"member": "BaTiO3 (R3m)", "note": "It is (+1/−1) in r²SCAN. It isn't settled in HSE06 and DD-RSH-CAM.", "r²SCAN": 0.98}], "agreement": {"margin": 0.05, "all methods": {"on_each_member's_sign": {"agree": 2, "disagree": 0}, "on_each_pair's_order": {"agree": 1, "disagree": 0}}, "DD-RSH-CAM against r²SCAN": {"on_each_member's_sign": {"agree": 2, "disagree": 0}, "on_each_pair's_order": {"agree": 1, "disagree": 0}, "mean_difference": 0.565, "mean_absolute_difference_as_percent_of_the_mean_size": 79.0, "mean_absolute_difference_in_changes_between_members_as_percent_of_their_mean_size": 57.6}}}, {"quantity": "formation energy from the elements at 0 K, with the Fermi level in mid-gap, in eV", "methods_and_checks": ["The guest comes from its element at 0 K, and any atom that it replaces returns to its own, so no compound limits their chemical potentials. The Fermi level is in the middle of HSE06's gap, and each method has its own lowest charge there. The elements have r²SCAN's structures and magnetic orders in each method, but for weak moments and moves worth under 0.05 eV, and any change that r²SCAN found in a larger supercell is added in each. Unless it's noted otherwise, the r²SCAN and rev-vdW-DF2 values are VASP's, shifted by our DFT code's difference from it on single points in r²SCAN. The HSE06 value comes from the same code and supercells as its levels, with no dispersion forces. The rev-vdW-DF2 value comes from single points in VASP on r²SCAN's structures and spins, at each charge within 0.5 eV of the lowest in r²SCAN. HSE06's and rev-vdW-DF2's formation energies haven't been checked against measurements."], "members": [{"member": "PbTiO3 (P4mm)", "note": "HSE06's value rests on elemental Ti, and a hybrid is poorly suited to a metal with partly filled d bands.", "r²SCAN": 7.06, "HSE06": 7.32, "rev-vdW-DF2": 6.57}, {"member": "TiO2 (P4_2/mnm)", "note": "HSE06's value rests on elemental Ti, and a hybrid is poorly suited to a metal with partly filled d bands. It was also given starting structures that our other runs suggested, which other members may have lacked.", "r²SCAN": 9.14, "HSE06": 9.42, "rev-vdW-DF2": 8.37}, {"member": "BaTiO3 (P4mm)", "note": "HSE06's value rests on elemental Ti, and a hybrid is poorly suited to a metal with partly filled d bands. The host is probably unstable at 0 K.", "r²SCAN": 9.12, "HSE06": 8.83, "rev-vdW-DF2": 8.68}, {"member": "SrTiO3 (Pm-3m)", "note": "The host is probably unstable at 0 K.", "r²SCAN": 11.16, "rev-vdW-DF2": 10.42}, {"member": "BaTiO3 (R3m)", "note": "HSE06's value rests on elemental Ti, and a hybrid is poorly suited to a metal with partly filled d bands.", "r²SCAN": 9.0, "HSE06": 8.77, "rev-vdW-DF2": 8.55}], "agreement": {"margin": 0.1, "all methods": {"on_each_member's_sign": {"agree": 5, "disagree": 0}, "on_each_pair's_order": {"agree": 7, "disagree": 2, "too_close_to_tell": 1}}, "rev-vdW-DF2 against r²SCAN": {"on_each_member's_sign": {"agree": 5, "disagree": 0}, "on_each_pair's_order": {"agree": 8, "disagree": 1, "too_close_to_tell": 1}, "mean_difference": -0.578, "mean_absolute_difference_as_percent_of_the_mean_size": 6.4, "mean_absolute_difference_in_changes_between_members_as_percent_of_their_mean_size": 11.4}, "HSE06 against r²SCAN": {"on_each_member's_sign": {"agree": 4, "disagree": 0}, "on_each_pair's_order": {"agree": 4, "disagree": 0, "too_close_to_tell": 2}, "mean_difference": 0.005, "mean_absolute_difference_as_percent_of_the_mean_size": 3.1, "mean_absolute_difference_in_changes_between_members_as_percent_of_their_mean_size": 34.6}}}]}